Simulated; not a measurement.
{"film": "amorphous SiO₂", "guest": "Os", "charge": "0", "method": "Plane-wave PAW DFT in our DFT code, at Γ, in fixed periodic cells with one added atom of the guest. Many starts were proposed by a learned potential, and r²SCAN found every structure here, with a cutoff of 330 eV, coarse grids and a held total spin. Energies are single points at those structures, with a free spin and the program's search for lower electronic states, in r²SCAN, r²SCAN+rVV10 and PBEsol at 570 eV, and in HSE06 and DD-PBE0 at 510 eV. (The cutoffs are smooth, and the program's warnings quote their upper ends, 10% higher.) Another method may prefer another site, spin or path than r²SCAN's. DD-PBE0 is PBE0 with 1/ε∞ of exact exchange, here 0.47. A full shell with a wide gap was tested for a magnetic state only in r²SCAN. There is no spin–orbit coupling, and no thermal or zero-point term. A cell's highest filled and lowest empty Kohn–Sham levels are given where they lie at the guest, shifted for its images, which can put them outside the gap.", "cells": "The film is modelled by 6 periodic cells, with no surface, which were chosen from 12 for a low energy, a wide gap and few dangling bonds. First the learned potential PET-MAD-S 1.6 quenched them from the melt at a median rate of about 80 K/ps, with springs to keep hot anions from pairing. r²SCAN, in an earlier build of our DFT code, then aged each by keeping whichever of over 100 local disturbances lowered it, and r²SCAN+rVV10 relaxed it to zero stress. This record uses 4 of them.", "check_against_measurements": "This film and charge haven't been checked. In the method's main check, which it missed, singly charged ions' barriers in SiO₂ and As₂Se₃ were about a quarter too low. Six looser comparisons were from 56% too low to 31% too high, and four disputed or doubtful measurements were missed by factors of 2 to 9.", "known_errors": "Cells' barriers scatter by a median 21% of their mean. A missed chain leaves a barrier too high, and a missed site too low. Searched twice as hard from another seed, 11 barriers under 2.8 eV moved by a mean of 7% (37% at worst). Higher ones are usually too high: 11 moved by a mean of 12% (39% at worst), mostly downwards. The RPA, at r²SCAN's structures, differed from 113 full shells' barriers by a mean of 4%, and VASP's r²SCAN from 14 barriers by 1%. In cells four times as large, 9 barriers at charge +1 moved by a mean of 1.4%, and 3 other saddles weren't found again. Real films have rarer and deeper traps, and other defects, than a few small cells do.", "film_alone": {"atoms_in_a_cell": {"O": 72, "Si": 36}, "density_g_per_cm3": 2.24, "r²SCAN_permittivity_at_Γ_as_a_median_of_three_cells": {"static": 3.82, "optical": 2.14}, "gap_at_Γ_eV": {"r²SCAN": 6.39, "r²SCAN+rVV10": 6.27, "PBEsol": 5.66, "HSE06": 7.5, "DD-PBE0": 10.58}}, "definitions": "A cell's barrier is the highest top on the lowest chain of hops found that takes the guest from its lowest site to a site at least 10 Å away, and counts from the lowest site. The search, in r²SCAN, pulled the guest from the low sites in many directions, ran elastic bands between some of them, converged the saddles that mattered, and relaxed to both sides of each. The other methods were run only at the first site and r²SCAN's one or two highest tops, so they can miss their own highest. It's that atom's own barrier, with no field and no other defect. The charge is the whole cell's, and the barrier has no correction for its images. The film's strain energy is that of its atoms as they stand, with the guest taken away, over the untouched film. Its lasting change compares the last site with the first, each emptied and relaxed. Two of the film's atoms count as bonded up to 0.33 Å over their covalent radii's sum, unless both are Si, Ge, B or P and they share two or more N, O or C neighbours. A bond is listed as broken or made only if their distance also changes by over 0.5 Å, and a metal's contacts with metals, Si or Ge aren't listed.", "this_charge's_mean_energy_over_the_stablest_at_mid-gap_eV": {"r²SCAN": 0.0, "HSE06": 0.0}, "mean_barrier_eV": {"r²SCAN": 2.59, "r²SCAN+rVV10": 2.58, "PBEsol": 2.78, "HSE06": 2.53, "DD-PBE0": 2.42}, "methods_spread_percent_of_r²SCAN's": 14, "methods_agree_on_the_cells'_order": false, "rates": {"about": "log₁₀ of the rate a second of such a move, from each method's mean barrier, with an assumed prefactor of 10¹³ a second, no field, and the film and the charge unchanged. An error of 0.2 eV is 1.5 powers of ten at 400 °C.", "100 °C": {"r²SCAN": -22.0, "r²SCAN+rVV10": -21.8, "PBEsol": -24.5, "HSE06": -21.2, "DD-PBE0": -19.7, "r²SCAN's_slowest_and_fastest_cells": [-26.7, -19.4]}, "400 °C": {"r²SCAN": -6.4, "r²SCAN+rVV10": -6.3, "PBEsol": -7.8, "HSE06": -5.9, "DD-PBE0": -5.1, "r²SCAN's_slowest_and_fastest_cells": [-9.0, -5.0]}}, "by_cell": {"cell 1": {"search": "227 pulls and 9 bands met 139 sites and 20 converged saddles, in 8,337 force calls, of which the last 4,061 gained little or nothing.", "barrier_eV": {"r²SCAN": 2.4, "r²SCAN+rVV10": 2.4, "PBEsol": 2.81, "HSE06": 2.27, "DD-PBE0": 2.01}, "r²SCAN": {"lowest_site": {"film's_bonds_changed": {"broken": {"Si–O": 2}}, "neighbours_Å": "O 1.89, O 1.92, Si 2.34, Si 2.36", "guest's_Bader_charge_e": -0.06, "cell's_moment_μB": 2.0, "guest's_Hirshfeld_moment_μB": 1.47, "highest_filled_level": {"over_the_film's_valence_edge_eV": 2.47, "share_on_the_guest": 0.57}, "lowest_empty_level": {"over_the_film's_valence_edge_eV": 4.13, "share_on_the_guest": 0.61}, "film's_strain_energy_eV": 8.98, "atoms_within_3.6_Å_of_the_guest_xyz": "O -1.48 1.00 -0.62; O 1.60 -0.75 0.73; Si 1.39 1.88 -0.08; Si 0.31 -1.82 -1.48; O -1.63 -0.70 2.18; O 0.68 2.49 1.24; Si 3.00 -0.25 0.03; O -1.16 -2.57 -1.59; O 2.94 1.39 0.16; Si -3.07 0.80 -0.75; O 1.30 -2.97 -0.82; O 1.04 -1.46 -2.89; O 1.30 3.00 -1.22; Si -2.91 -1.33 1.41; O -3.53 -0.31 0.33; O 3.17 -0.57 -1.55"}, "highest_top": {"distance_from_the_lowest_site_Å": 8.7, "film's_bonds_changed_since_then": {"made": {"Si–O": 2}}, "neighbours_Å": "O 2.09, Si 2.38, O 2.40, O 2.56", "guest's_Bader_charge_e": 0.09, "cell's_moment_μB": 2.0, "guest's_Hirshfeld_moment_μB": 1.85, "highest_filled_level": {"over_the_film's_valence_edge_eV": 3.84, "share_on_the_guest": 0.84}, "lowest_empty_level": {"over_the_film's_valence_edge_eV": 5.3, "share_on_the_guest": 0.81}, "film's_strain_energy_eV": 2.12, "atoms_within_3.6_Å_of_the_guest_xyz": "O 1.58 -0.23 -1.34; Si -1.71 1.62 -0.26; O -1.25 1.55 1.35; O -1.67 -1.28 1.45; O -0.50 2.61 -0.92; O 0.81 -2.62 -1.02; O -2.92 0.37 -0.19; Si 1.54 -1.71 -2.13; Si -0.76 -1.30 2.82; Si -0.49 1.74 2.75; O -0.33 0.21 3.31; Si 2.44 1.03 -2.04; Si -3.15 -0.69 1.00; O 0.52 -2.28 2.61"}, "hops": [{"top_eV": 1.1, "top_is": "the highest point of a pull or a band, as no saddle converged", "neighbours_at_the_top_Å": "O 1.89, O 2.04, Si 2.36, Si 2.43", "next_site_eV": 0.15, "neighbours_there_Å": "O 1.88, O 2.11, Si 2.30, Si 2.43", "guest_moves_Å": 0.5, "film's_largest_move_Å": 0.9}, {"top_eV": 2.01, "neighbours_at_the_top_Å": "O 1.92, O 2.02, Si 2.41, Si 2.48", "next_site_eV": 0.73, "neighbours_there_Å": "O 1.89, Si 2.25, O 2.40", "guest_moves_Å": 3.3, "film's_largest_move_Å": 1.6, "lesser_sites_passed": 2}, {"top_eV": 2.05, "neighbours_at_the_top_Å": "O 1.99, O 2.39", "next_site_eV": 1.56, "neighbours_there_Å": "O 2.06, O 2.20", "guest_moves_Å": 3.3, "film's_largest_move_Å": 1.6, "lesser_sites_passed": 2}, {"top_eV": 2.35, "neighbours_at_the_top_Å": "O 2.20, O 2.37, O 2.41, Si 2.58", "next_site_eV": 1.85, "neighbours_there_Å": "O 2.04, O 2.22", "guest_moves_Å": 1.2, "film's_largest_move_Å": 0.6}, {"top_eV": 2.4, "neighbours_at_the_top_Å": "O 2.09, Si 2.38, O 2.40, O 2.56", "next_site_eV": 1.84, "neighbours_there_Å": "O 2.17, O 2.19, Si 2.42, O 2.53", "guest_moves_Å": 2.5, "film's_largest_move_Å": 0.9, "lesser_sites_passed": 2}, {"top_eV": 2.17, "neighbours_at_the_top_Å": "O 2.03, O 2.27, Si 2.39, O 2.55", "next_site_eV": 1.1, "neighbours_there_Å": "O 1.85, O 2.14, Si 2.33", "guest_moves_Å": 1.7, "film's_largest_move_Å": 1.2, "lesser_sites_passed": 1}], "film's_bonds_changed_at_the_end": {"broken": {"Si–O": 1}, "made": {"Si–O": 2}}, "lasting_change_in_the_film_eV": 0.0}}, "cell 2": {"search": "281 pulls and 11 bands met 147 sites and 24 converged saddles, in 9,997 force calls, of which the last 4,378 gained little or nothing.", "barrier_eV": {"r²SCAN": 2.45, "r²SCAN+rVV10": 2.39, "PBEsol": 2.09, "HSE06": 2.58, "DD-PBE0": 2.86}, "r²SCAN": {"lowest_site": {"film's_bonds_changed": {"broken": {"Si–O": 1}}, "neighbours_Å": "O 1.93, O 2.22, Si 2.23", "guest's_Bader_charge_e": 0.02, "cell's_moment_μB": 2.0, "guest's_Hirshfeld_moment_μB": 1.8, "highest_filled_level": {"over_the_film's_valence_edge_eV": 3.22, "share_on_the_guest": 0.65}, "lowest_empty_level": {"over_the_film's_valence_edge_eV": 4.44, "share_on_the_guest": 0.82}, "film's_strain_energy_eV": 5.51, "atoms_within_3.6_Å_of_the_guest_xyz": "O -1.73 -0.01 0.85; O 1.97 0.45 -0.92; Si -1.11 -0.60 -1.84; Si 2.64 1.60 0.09; O -1.00 0.65 -2.94; Si -2.11 -0.42 2.34; O 2.73 0.82 1.50; O -0.69 -0.58 3.12; O 1.62 2.83 0.07; O -2.72 -0.81 -1.63; Si 2.37 -0.41 -2.29; O -0.65 -2.01 -2.56; O 1.42 -2.06 2.35; O -0.92 3.44 -0.37"}, "highest_top": {"distance_from_the_lowest_site_Å": 6.6, "film's_bonds_changed_since_then": {"made": {"Si–O": 1}}, "neighbours_Å": "O 2.00, O 2.40, O 2.52", "guest's_Bader_charge_e": 0.11, "cell's_moment_μB": 2.0, "guest's_Hirshfeld_moment_μB": 1.81, "highest_filled_level": {"over_the_film's_valence_edge_eV": 3.48, "share_on_the_guest": 0.78}, "lowest_empty_level": {"over_the_film's_valence_edge_eV": 4.99, "share_on_the_guest": 0.78}, "film's_strain_energy_eV": 2.14, "atoms_within_3.6_Å_of_the_guest_xyz": "O 1.83 -0.12 0.79; O -1.91 -1.21 -0.80; Si 1.18 1.05 1.94; O -1.32 1.35 -1.66; Si 1.98 -1.78 0.73; O 1.23 2.00 -1.65; O 0.32 -1.86 -2.32; Si -1.05 -2.41 -1.64; O 0.77 -2.67 1.38; O 0.37 2.49 1.97; Si -0.11 1.95 -2.56; O 0.87 0.08 3.23; Si 1.93 -1.70 -2.20; Si -2.45 2.19 -0.82; O 2.38 -2.29 -0.75; O 2.47 -0.20 -2.36; O -3.33 0.98 -0.21; Si -3.42 -0.64 -0.35; O -2.11 1.82 2.20; O -1.63 3.19 0.17"}, "hops": [{"top_eV": 1.9, "neighbours_at_the_top_Å": "O 2.26, Si 2.29, O 2.38", "next_site_eV": 0.25, "neighbours_there_Å": "O 1.92, Si 2.29, O 2.61, O 2.65", "guest_moves_Å": 2.1, "film's_largest_move_Å": 1.0, "lesser_sites_passed": 1}, {"top_eV": 1.38, "top_is": "the highest point of a pull or a band, as no saddle converged", "neighbours_at_the_top_Å": "O 1.94, Si 2.31, O 2.41, O 2.69", "next_site_eV": 0.21, "neighbours_there_Å": "O 1.91, O 2.21, Si 2.29", "guest_moves_Å": 1.0, "film's_largest_move_Å": 1.8}, {"top_eV": 2.05, "neighbours_at_the_top_Å": "O 2.13, O 2.16, Si 2.20, O 2.43", "next_site_eV": 0.42, "neighbours_there_Å": "O 1.92, Si 2.24, O 2.29", "guest_moves_Å": 3.8, "film's_largest_move_Å": 1.3, "lesser_sites_passed": 2}, {"top_eV": 2.21, "top_is": "the highest point of a pull or a band, as no saddle converged", "neighbours_at_the_top_Å": "O 2.15, O 2.24, O 2.38", "next_site_eV": 1.05, "neighbours_there_Å": "O 1.96, O 2.19, Si 2.25, O 2.67", "guest_moves_Å": 2.6, "film's_largest_move_Å": 1.0, "lesser_sites_passed": 1}, {"top_eV": 2.08, "top_is": "the highest point of a pull or a band, as no saddle converged", "neighbours_at_the_top_Å": "O 1.94, Si 2.33, O 2.35", "next_site_eV": 0.1, "neighbours_there_Å": "O 1.87, O 1.90, Si 2.37, Si 2.39", "guest_moves_Å": 3.7, "film's_largest_move_Å": 1.3, "lesser_sites_passed": 7}, {"top_eV": 2.45, "neighbours_at_the_top_Å": "O 2.00, O 2.40, O 2.52", "next_site_eV": 0.42, "neighbours_there_Å": "O 1.92, Si 2.24, O 2.29", "guest_moves_Å": 6.5, "film's_largest_move_Å": 1.2, "lesser_sites_passed": 3}], "film's_bonds_changed_at_the_end": {"broken": {"Si–O": 1}, "made": {"Si–O": 1}}, "lasting_change_in_the_film_eV": 0.0}}, "cell 3": {"search": "12 paths that a learned potential proposed, 837 pulls (139 of them drawing together atoms of the film that had lost a bond) and 21 bands met 277 sites and 86 converged saddles, in 24,798 force calls, of which the last 7,598 gained little or nothing.", "barrier_eV": {"r²SCAN": 2.94, "r²SCAN+rVV10": 2.95, "PBEsol": 3.13, "HSE06": 2.81, "DD-PBE0": 2.54}, "r²SCAN": {"lowest_site": {"film's_bonds_changed": {"broken": {"Si–O": 2}}, "neighbours_Å": "O 1.90, O 1.91, Si 2.35, Si 2.35", "guest's_Bader_charge_e": -0.05, "cell's_moment_μB": 2.0, "guest's_Hirshfeld_moment_μB": 1.45, "highest_filled_level": {"over_the_film's_valence_edge_eV": 2.1, "share_on_the_guest": 0.55}, "lowest_empty_level": {"over_the_film's_valence_edge_eV": 3.99, "share_on_the_guest": 0.63}, "film's_strain_energy_eV": 9.22, "atoms_within_3.6_Å_of_the_guest_xyz": "O 1.12 0.27 -1.51; O -1.37 -0.18 1.32; Si 1.33 1.35 1.39; Si 0.57 -2.02 1.06; O -1.66 2.32 0.10; O 0.21 2.37 2.02; O 0.00 -3.20 0.08; O -3.05 0.33 -1.00; O 2.01 0.43 2.54; O 2.16 -2.02 1.42; Si 2.51 -0.30 -2.14; O -0.08 -2.30 2.53; Si -2.23 0.25 2.60; Si -1.34 2.73 1.64; O 2.55 2.23 0.75; Si -2.75 1.94 -1.03"}, "highest_top": {"distance_from_the_lowest_site_Å": 7.2, "film's_bonds_changed_since_then": {"broken": {"Si–O": 1}, "made": {"Si–O": 2}}, "neighbours_Å": "O 1.88, Si 2.27", "guest's_Bader_charge_e": 0.03, "cell's_moment_μB": 2.0, "guest's_Hirshfeld_moment_μB": 1.8, "highest_filled_level": {"over_the_film's_valence_edge_eV": 3.15, "share_on_the_guest": 0.69}, "lowest_empty_level": {"over_the_film's_valence_edge_eV": 4.35, "share_on_the_guest": 0.82}, "film's_strain_energy_eV": 6.72, "atoms_within_3.6_Å_of_the_guest_xyz": "O -1.20 0.73 -1.25; Si 1.83 -0.29 -1.30; O 2.28 -0.05 1.68; O 0.40 -2.61 1.15; O 2.08 -1.93 -1.03; Si -0.88 1.98 -2.22; O 3.05 0.66 -0.68; Si 2.85 1.23 0.82; O 1.81 2.44 1.05; Si 1.77 -2.87 0.26; O -1.30 -1.77 2.81; O 2.06 0.03 -2.91"}, "hops": [{"top_eV": 2.66, "neighbours_at_the_top_Å": "O 1.92, Si 2.21, O 2.30, Si 2.48, O 2.60", "next_site_eV": 1.57, "neighbours_there_Å": "O 1.89, O 1.92, Si 2.31, Si 2.31", "guest_moves_Å": 2.0, "film's_largest_move_Å": 1.9, "lesser_sites_passed": 2}, {"top_eV": 2.31, "neighbours_at_the_top_Å": "O 1.85, Si 2.30, O 2.35, O 2.50, Si 2.52, O 2.66", "next_site_eV": 1.57, "neighbours_there_Å": "O 1.72, O 2.29, Si 2.30, Si 2.31", "guest_moves_Å": 2.3, "film's_largest_move_Å": 2.0, "lesser_sites_passed": 3}, {"top_eV": 2.77, "neighbours_at_the_top_Å": "O 1.79, O 2.29, Si 2.31, Si 2.37", "next_site_eV": 1.17, "neighbours_there_Å": "O 1.93, O 1.97, Si 2.36, Si 2.38", "guest_moves_Å": 1.4, "film's_largest_move_Å": 2.0, "lesser_sites_passed": 1}, {"top_eV": 2.94, "neighbours_at_the_top_Å": "O 1.88, Si 2.27", "next_site_eV": 2.21, "neighbours_there_Å": "O 1.88, O 2.17, Si 2.31, O 2.64", "guest_moves_Å": 6.7, "film's_largest_move_Å": 1.1, "lesser_sites_passed": 9}, {"top_eV": 2.87, "neighbours_at_the_top_Å": "O 1.95, O 2.08, Si 2.37", "next_site_eV": 1.96, "neighbours_there_Å": "O 1.72, Si 2.31, Si 2.31, O 2.60", "guest_moves_Å": 1.2, "film's_largest_move_Å": 2.3, "lesser_sites_passed": 3}, {"top_eV": 2.78, "top_is": "the highest point of a pull or a band, as no saddle converged", "neighbours_at_the_top_Å": "O 1.84, Si 2.25, O 2.37", "next_site_eV": 1.95, "neighbours_there_Å": "O 1.88, O 2.11, Si 2.30, Si 2.48, O 2.68", "guest_moves_Å": 2.3, "film's_largest_move_Å": 2.4, "lesser_sites_passed": 2}], "film's_bonds_changed_at_the_end": {"broken": {"Si–O": 1}, "made": {"Si–O": 2}}, "lasting_change_in_the_film_eV": 0.0}}, "cell 4": {"search": "10 paths that a learned potential proposed, 209 pulls (31 of them drawing together atoms of the film that had lost a bond) and 13 bands met 159 sites and 37 converged saddles, in 11,279 force calls, of which the last 4,111 gained little or nothing.", "barrier_eV": {"r²SCAN": 2.59, "r²SCAN+rVV10": 2.58, "PBEsol": 3.09, "HSE06": 2.46, "DD-PBE0": 2.26}, "r²SCAN": {"lowest_site": {"film's_bonds_changed": {"broken": {"Si–O": 2}}, "neighbours_Å": "O 1.85, O 1.94, Si 2.38, Si 2.42", "guest's_Bader_charge_e": 0.08, "cell's_moment_μB": 2.0, "guest's_Hirshfeld_moment_μB": 1.47, "highest_filled_level": {"over_the_film's_valence_edge_eV": 2.01, "share_on_the_guest": 0.57}, "lowest_empty_level": {"over_the_film's_valence_edge_eV": 3.71, "share_on_the_guest": 0.64}, "film's_strain_energy_eV": 9.54, "atoms_within_3.6_Å_of_the_guest_xyz": "O 0.89 -1.29 -0.98; O -0.98 0.20 1.66; Si -2.19 0.62 -0.71; Si 1.16 1.38 -1.62; Si -1.25 -1.35 2.15; O -1.73 -2.26 0.89; O 0.23 -1.93 2.47; O 0.27 1.18 -2.99; O -3.19 -0.66 -0.58; O -2.82 1.79 0.20; O 2.71 -1.14 1.63; O 1.27 2.91 -1.14; O -2.28 1.08 -2.25; Si 1.47 -2.19 -2.17; O 2.72 1.04 -2.02; Si -2.81 -2.20 -0.30"}, "highest_top": {"distance_from_the_lowest_site_Å": 7.7, "film's_bonds_changed_since_then": {"made": {"Si–O": 2}}, "neighbours_Å": "O 2.10", "guest's_Bader_charge_e": 0.12, "cell's_moment_μB": 2.0, "guest's_Hirshfeld_moment_μB": 2.02, "highest_filled_level": {"over_the_film's_valence_edge_eV": 4.07, "share_on_the_guest": 0.73}, "lowest_empty_level": {"over_the_film's_valence_edge_eV": 5.28, "share_on_the_guest": 0.54}, "film's_strain_energy_eV": 0.69, "atoms_within_3.6_Å_of_the_guest_xyz": "O -1.64 1.00 -0.85; O 1.03 -1.25 2.21; O 2.46 -0.58 -1.10; Si -1.14 2.52 -1.39; Si 3.03 0.64 -0.13; O -2.83 -1.26 -0.43; Si -3.15 0.25 -0.79; O 2.95 0.31 1.47; O 0.41 2.84 -1.72; Si 1.98 0.00 2.72; O -1.12 2.43 2.13; O 2.70 2.16 -0.61; O 1.19 1.33 3.08"}, "hops": [{"top_eV": 2.56, "neighbours_at_the_top_Å": "O 2.11, O 2.24, Si 2.57, O 2.60", "next_site_eV": 1.17, "neighbours_there_Å": "O 1.94, O 2.07, Si 2.30, Si 2.47", "guest_moves_Å": 5.2, "film's_largest_move_Å": 1.5, "lesser_sites_passed": 6}, {"top_eV": 2.47, "neighbours_at_the_top_Å": "O 1.99, O 2.20", "next_site_eV": 1.38, "neighbours_there_Å": "O 1.93, O 2.19, Si 2.26", "guest_moves_Å": 2.6, "film's_largest_move_Å": 1.4, "lesser_sites_passed": 1}, {"top_eV": 2.59, "neighbours_at_the_top_Å": "O 2.10", "next_site_eV": 0.82, "neighbours_there_Å": "O 1.89, O 2.18, Si 2.32", "guest_moves_Å": 3.2, "film's_largest_move_Å": 1.2, "lesser_sites_passed": 1}, {"top_eV": 1.74, "neighbours_at_the_top_Å": "O 2.03, Si 2.40, O 2.42, O 2.63", "next_site_eV": 0.43, "neighbours_there_Å": "O 1.88, O 2.18, Si 2.27", "guest_moves_Å": 1.2, "film's_largest_move_Å": 1.3}, {"top_eV": 1.15, "neighbours_at_the_top_Å": "O 1.85, Si 2.26, O 2.69", "next_site_eV": 0.26, "neighbours_there_Å": "O 1.88, O 2.13, Si 2.27", "guest_moves_Å": 1.8, "film's_largest_move_Å": 0.9}, {"top_eV": 1.89, "neighbours_at_the_top_Å": "O 1.93, O 2.06, Si 2.31, Si 2.49, O 2.60", "next_site_eV": 1.55, "neighbours_there_Å": "O 1.92, O 1.94, Si 2.43, Si 2.43, O 2.57", "guest_moves_Å": 2.0, "film's_largest_move_Å": 1.4}], "film's_bonds_changed_at_the_end": {"broken": {"Si–O": 2}, "made": {"Si–O": 2}}, "lasting_change_in_the_film_eV": 0.0}}}, "run_times": ["further relaxations at one charge, in r²SCAN at the searches' cutoff, in our DFT code, 4 runs (109 atoms): 185 to 200 s each on one H100.", "a stretch of the search for hops, in r²SCAN at the searches' cutoff, in our DFT code, 7 runs (109 atoms): 1,001 to 4,230 s each on one H100.", "bands that could complete a lower chain, in r²SCAN at the searches' cutoff, in our DFT code, 4 runs (109 atoms): 69 to 122 s each on one H100.", "single points in r²SCAN, with the search for lower states, in our DFT code, 12 runs (108 to 109 atoms): 181 to 1,019 s each on 8 vCPUs (AMD EPYC 9755).", "single points in r²SCAN, then r²SCAN+rVV10, then PBEsol, with the search for lower states, in our DFT code, 11 runs (109 atoms): 184 to 523 s each on 8 vCPUs (AMD EPYC 9755).", "single points in HSE06, then DD-PBE0, with the search for lower states, in our DFT code, 11 runs (109 atoms): 31 to 62 s each on one H100.", "relaxations of the film with the guest taken out, in r²SCAN at the searches' cutoff, in our DFT code, 4 runs (108 atoms): 223 to 307 s each on 4 vCPUs (AMD EPYC 9755).", "searches for saddles and their ends with a learned potential, and not DFT, 4 runs (109 atoms): 198 to 369 s each on one shared H100.", "saddles from proposed paths, in r²SCAN at the searches' cutoff, in our DFT code, 2 runs (109 atoms): 658 to 691 s each on one H100."]}